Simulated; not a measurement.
{"formula": "Rh5Al2Si", "space_group": "Pbam", "property": "optical response and colour of a metal", "method": {"name": "r²SCAN", "program": "dft", "known_error": "In our tests on 21 metals, its reflectance near 633 nm missed the measured one by 4 percentage points in the median, but by 19 to 28 in copper, TiN and AuAl₂, and in an earlier test by 38 in VN."}, "notes": ["The spectrum is that of independent particles, without local fields or spin–orbit coupling. The free electrons' damping isn't calculated, but taken as 0.1 eV. The transitions between bands are smeared by 0.1 eV, and their lifetimes, which would smooth peaks and dips, are left out.", "A reflectance is a flat surface's at normal incidence, and the colour is that of its mirror reflection in daylight. They and ε are means over polarisations. The film is free-standing and has that mean ε, and the sunlight is AM1.5G. The sphere is far smaller than the wavelength, and a value for a range is a mean over photon energy.", "The lowest plasmon is taken as the first energy at which ε₁ rises through zero with an ε₂ under 2, or under 5 if that zero is sharp. The strongest peak of energy loss can lie far higher. Over 8 eV ε₁ often grazes zero, so the plasmon can be many eV wide, and another zero could have counted. Its energy hasn't been tested against measurement."], "structure": {"cell": {"a": 5.225, "b": 10.015, "c": 4.053}, "sites": [["Rh", "2a", 0, 0, 0], ["Rh", "4g", 0.1319, 0.2743, 0], ["Rh", "4h", 0.1649, 0.6074, 0.5], ["Al", "4h", 0.1388, 0.8618, 0.5], ["Si", "2c", 0, 0.5, 0]], "relaxed_in": "r²SCAN", "starting_structure": "a calculated one from the Alexandria database"}, "values": {"unscreened_plasma_energy_of_free_electrons_eV": 2.73, "least_unscreened_plasma_energy_over_polarisations_eV": 2.24, "polarisation_of_plasmon_and_onset": "along c", "lowest_plasmon_eV": 20.58, "interband_onset_eV": null, "reflectance_percent": {"450 nm": 60, "550 nm": 60, "633 nm": 58, "650 nm": 58}, "permittivity_at_633_nm": {"ε1": 2.4, "ε2": 28}, "interband_ε2": {"0.5 eV": 58, "0.75 eV": 52, "1 eV": 47, "1.25 eV": 35, "1.5 eV": 32, "2 eV": 28, "3 eV": 15, "5 eV": 5.9}, "colour_CIELAB": {"L*": 82, "a*": -2, "b*": 0, "C*": 2}, "sunlight_absorbed_by_an_opaque_piece_percent": 39, "daylight_through_a_10_nm_film_percent": 16, "width_of_hyperbolic_range_eV": 0.0, "absorption_of_a_small_sphere_in_water_um2_per_um3": {"400 to 700 nm": 13, "700 to 1350 nm": 3.9}, "mean_interband_ε2_from_800_to_2500_nm": 44}, "ground_state": {"method": "r²SCAN", "program": "dft", "energy_above_hull_meV_per_atom": 0, "magnetic_order": "none"}, "notes_on_the_results": {"notes": ["The free electrons' plasma energy is 2.73 eV (2.2 along a, 2.3 along b and 3.5 along c). The plasmon is given for light polarised along c, where the crystal conducts best. That polarisation's ε₁ first rises through zero at 1.22 eV, but with an ε₂ of 29 that is too damped to count as a plasmon. The lowest zero that is sharp, or has little loss, is the plasmon at 20.58 eV.", "For light polarised along c, the ε₂ of the transitions between bands is already over 1 at 0.3 eV, the lowest energy that is looked at, so no onset is given. A clear window, in which it stays under 1 just above the plasmon, is looked for only where the plasmon lies under 5 eV.", "At 633 nm, by axis, ε is −0.46 + 24i along a, 2.3 + 29i along b and 5.4 + 30i along c.", "The absorption of a small sphere of it in water has no strong, clear peak between 0.5 and 5 eV, but rises to 59 μm² per μm³ by 5 eV. The sphere's plasmon needs ε₁ near −3.5 and a small ε₂.", "From 0.3 eV, the lowest energy that is looked at, to 1.99 eV, ε₁ is negative for one polarisation and positive for another, and that is the widest of several such stretches. But to count as hyperbolic it has to be larger in size than ε₂ in both, and no such range is 0.05 eV wide. Within that stretch it comes nearest at 0.34 eV, where ε is 7.0 + 110i along a, 14 + 66i along b and −26 + 115i along c."]}, "run_times": {"this_property": ["r²SCAN single point with independent-particle optics (16 atoms, 288 k-points, 144-point k-mesh for the optics, 215 bands, k·p interpolation between the k-points): 3.0 min on 4 vCPUs (AMD EPYC)."]}}